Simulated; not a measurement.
{"formula": "Cu2SnI4", "space_group": "C2/m", "property": "orbital make-up of the electronic states", "method": {"name": "r²SCAN+rVV10, with Löwdin's projections of the states", "program": "our DFT code", "known_error": "In our tests on 61 crystals, our DFT code and VASP agreed within 0.05 eV on a centre and 1 point on a share nine times in ten, but another choice of orbitals often changes a share by 10 to 60% of itself, and typically moves a centre by 0.1 eV, or by 0.3 for an early metal's d and 0.7 for a metal's p."}, "notes": ["Our DFT code projects the states on free atoms' orbitals, made orthogonal by Löwdin's method, and our own script averages over energy, so counts and shares are approximate.", "A shell's centre is the mean energy of the middle 80% of its filled states, over all its element's atoms, and its marks are the means around their 10% and 90% points. Its count includes its share of the bonds, so a formally empty shell has one too.", "Energies are from the valence-band top, and states are counted down to −12 eV, or −17 for Sn 5s, Sn 5p and I 5p. A shell may have gaps between its marks, so its centre is a mean and needn't be a level. Weight in a distant band can pull a mark far out, and the centre too.", "The shares of the highest filled and the lowest empty state are means over any states that are degenerate with them. Those within 0.3 eV can differ, since a flatter band nearby can outweigh that state.", "These states are calculated without spin–orbit coupling, which would split I 5p and Sn 5p.", "The remaining notes are on the crystal's structure and ground state.", "r²SCAN binds monovalent Cu in halides too weakly against divalent Cu and the metal, by 0.3 to 0.5 eV for each Cu atom in our tests against measurement. So it makes the real CuCl, CuBr and CuI unstable, and halides with less Cu too stable.", "r²SCAN+rVV10 puts Cu's and Ag's filled d levels too high, so such a compound's gap is typically 1 to 2 eV too narrow, and can close."], "caution": "Some of these results are doubtful; see the notes after them.", "values": {"filled_shells": {"Cu 3d": {"electrons_per_atom": 9.8, "centre_eV": -1.59, "lower_mark_eV": -3.1, "upper_mark_eV": -0.7}, "Sn 5s": {"electrons_per_atom": 2.0, "centre_eV": -5.92, "lower_mark_eV": -8.1, "upper_mark_eV": -0.7}, "Sn 5p": {"electrons_per_atom": 1.7, "centre_eV": null, "lower_mark_eV": null, "upper_mark_eV": -1.6}, "I 5p": {"electrons_per_atom": 5.3, "centre_eV": -2.99, "lower_mark_eV": -4.7, "upper_mark_eV": -0.8}}, "shares_within_0.3_eV_of_the_valence_band_top_percent": {"I 5p": 52, "Cu 3d": 36, "Sn 5s": 10, "the rest": 2}, "shares_within_0.3_eV_of_the_conduction_band_bottom_percent": {"Sn 5p": 23, "I 5p": 20, "Cu 3d": 3, "the rest": 54}, "shares_of_the_highest_filled_state_percent": {"I 5p": 59, "Cu 3d": 25, "Sn 5s": 15, "the rest": 1}, "shares_of_the_lowest_empty_state_percent": {"Sn 5p": 46, "I 5p": 8, "Cu 3d": 2, "the rest": 44}}, "structure": {"cell": {"a": 14.452, "b": 4.315, "c": 7.603, "beta": 98.45}, "sites": [["Cu", "4i", 0.4075, 0, 0.4596], ["Sn", "2a", 0, 0, 0], ["I", "4i", 0.1243, 0, 0.3822], ["I", "4i", 0.364, 0, 0.1244]], "relaxed_in": "r²SCAN+rVV10", "starting_structure": "a calculated one from the Alexandria database"}, "ground_state": {"method": "r²SCAN+rVV10", "program": "our DFT code", "energy_above_hull_meV_per_atom": 59, "magnetic_order": "none"}, "notes_on_the_results": {"notes": ["Part of Sn 5p lies far down, among the s bands, which pull its lower mark down to −11.8 eV, and can pull its centre too, which comes out at −4.27 eV, so neither is given as a value.", "The rest of the states lies in shells that aren't named, such as most elements' outer s, or in no orbital, as between the atoms. At the conduction-band bottom it is so large that the named shells are a poor description. Most metals' empty p shells aren't projected on, so their neighbours' counts and shares take in part of that weight."]}, "run_times": {"this_property": ["Our DFT code, r²SCAN+rVV10 single point with density of states (7 atoms, 144 k-points, 1,568-point k-mesh for the density of states): 46 s on 16 vCPUs (Intel Xeon)."]}}